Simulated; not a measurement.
{"formula": "Cs2B12Br12", "space_group": "R-3", "property": "Bader charges", "method": {"name": "r²SCAN+rVV10, with Bader's analysis of the density", "program": "our DFT code", "known_error": "In our tests on over 100 crystals, our DFT code's and VASP's mean charges of an element differed by 0.01 e in the median, and by about 0.3 e at most, in perchlorates, where our DFT code's match a calculation with all the electrons."}, "notes": ["A Bader charge is not an oxidation state: in a salt it's usually smaller, and in an alloy it also counts how the atoms share the space.", "Our own script averages the atoms' charges, and gives any maximum of the density on a bond between two like atoms of a non-metal or metalloid to those atoms.", "The remaining notes are on the crystal's structure and ground state.", "The gap in r²SCAN+rVV10 is typically 20 to 30% too narrow, by our tests."], "caution": "The crystal's structure or ground state is in some doubt; see the notes after the results.", "structure": {"cell": {"a": 9.692, "c": 22.822}, "sites": [["Cs", "6c", 0, 0, 0.088], ["B", "18f", 0.0283, 0.1178, 0.5591], ["B", "18f", 0.0456, 0.1895, 0.4858], ["Br", "18f", 0.0245, 0.7635, 0.2018], ["Br", "18f", 0.0556, 0.2505, 0.6275]], "relaxed_in": "r²SCAN+rVV10", "starting_structure": "a calculated one from the Materials Cloud three-dimensional crystals database, as copied in the data set Massive Atomic Diversity"}, "values": {"mean_charges_e": {"Cs": 0.85, "B": 0.46, "Br": -0.6}, "mean_basin_volumes_Å3": {"Cs": 39.0, "B": 6.1, "Br": 37.9}}, "ground_state": {"method": "r²SCAN+rVV10", "program": "our DFT code", "energy_above_hull_meV_per_atom": 13, "magnetic_order": "none"}, "notes_on_the_results": {"notes": ["The remaining notes are on the crystal's structure and ground state.", "The crystal lies 13 meV per atom above another structure of this formula, one from the Materials Project in space group R-3 too but with its atoms arranged differently."]}, "run_times": {"this_property": ["Our DFT code, r²SCAN+rVV10 single point with Bader charges (26 atoms, 4×4×4 k-mesh): 15 s on 16 vCPUs (AMD EPYC)."]}}